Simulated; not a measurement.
{"defect": "interstitial Cl", "place": "0.8 Å into the amorphous Al₂O₃ from interface 1, amorphous In₃GaZn₂O₈ under amorphous Al₂O₃", "stack": "amorphous Al₂O₃ on amorphous In₃GaZn₂O₈", "series": ["an interstitial at one place by the interface (at atom O134) in a stack of amorphous Al₂O₃ on amorphous In₃GaZn₂O₈, by its element"], "model": "The clean cell has 270 atoms and is 11.0 × 11.0 Å in the plane. It repeats 15 Å of amorphous In₃GaZn₂O₈ and 12 Å of amorphous Al₂O₃, with no vacuum. The periodic stack has 15 Å of amorphous In₃GaZn₂O₈ and 12 Å of amorphous Al₂O₃, with two abrupt interfaces and no hydrogen. Both glasses were melted and quenched together, with walls to keep their cations from mixing, on the learned potential NEP89, and then annealed on the learned potential PET-MAD, while a restraint kept the layers from polarising along the normal. This one was chosen from 8 that r²SCAN relaxed, by their energies, gaps, built-in fields and odd coordinations. It was quenched as InGaZnO₄, and In then replaced half of the Ga, evenly in depth and on the sites with more neighbours. r²SCAN aged it by keeping whichever of 882 local disturbances lowered it, and relaxed its atoms and its period at a fixed area. The glass rearranged on that replacement, with atoms moving by up to 2.1 Å, so a site may have other neighbours than in the InGaZnO₄ stack. It is one model of many possible local structures.", "method": "Plane-wave PAW DFT in our DFT code, with waves that fade out about a cutoff of 510 eV and end at 561, the one k-point (¼, ¼, ¼) and 0.01 eV of Gaussian smearing. The meta-GGA r²SCAN and the screened hybrid HSE06 each relaxed all the atoms, at a fixed lattice. The learned potential PET-MAD, which knows no charge, relaxed 120 starts near this site and proposed 32 forms. Rough neutral single points, and then the relaxed states' orbitals, suggested which charges could be stable with the Fermi level between about -0.1 and 3.9 eV on HSE06's scale below. No charge past ±4 was tried, nor past ±2 in a cell that differs from the clean one only by an O atom or an added H. r²SCAN relaxed the likeliest forms, and some that were built by rule, with the charge +1, 0, −1 or −3. In each charge that it held, it also relaxed any new form among the lowest two that another learned potential found from those forms and 32 or more distortions. That search had two rounds, whose starts and forms are counted together, repeats included. The second had more and other distortions, and handed up to twice as many forms to r²SCAN. HSE06 relaxed the lowest of them and further starts, with the charge +1, 0 or −1. Each charge's lowest state was then solved again, in every functional, with a free spin and a search for lower electronic states. A charge counts only if it stays at the defect. Its periodic images are removed by this study's own solution of Komsa and Pasquarello's model, with a Gaussian charge and a fitted dipole between layers of calculated permittivity, lined up at the far atoms. As a check, HSE06 relaxed each state again in a cell of twice the area, without that search. A layer's band edges are calculated apart, in the same functional on a k-mesh, and lined up by the potential at its inner atoms. They are the bulk material's, and lack a thin layer's confinement, though a monolayer's are those of the lone sheet. A crystal's have r²SCAN's shift from spin–orbit coupling, which nothing else has, and a glass's lie in the tails of its bands. No energy has vibrations or temperature.", "known_errors": "Against 10 measured levels of dangling bonds at Si and SiC under SiO₂, HSE06 was 0.58 eV off on average (28% of the gap). That failed our check, as it did no better between like cases than predicting no change. On Si its +1/0 levels were on average 0.31 eV too low (28%), and its 0/−1 levels 0.13 eV too high (12%). On SiC those of a C adatom over a second-layer C, which may not be the measured centre, were 2.01 eV too high (62%). Against 46 measured levels of main-group defects in bulk crystals, placed in the middle of such stacks' channels, HSE06 gave a value for 43, and was 0.13 eV off on average (7% of the gap). That missed our marks, but beat predicting no change between like cases. Against 24 measured levels of transition metals placed likewise, HSE06 was 0.18 eV off on average (13% of the gap). That passed our check. Against 9 measured levels in insulators, which are less surely assigned, HSE06 gave a value for 7, and was 0.54 eV off on average (8% of the insulator's calculated gap), mostly too low. That missed our marks, but beat predicting no change between like cases. Against 36 measured valence offsets at insulators, HSE06 was 0.73 eV off on average (36% of their size), mostly too low. That missed our marks, but beat predicting no change between like cases. HSE06's isotropic hyperfine couplings were a median of 22% from 9 measured ones. That missed our marks, but beat predicting no change between like cases. A 4×4 k-mesh moved r²SCAN's formation energies of seven defects by up to 0.03 eV (about 1%) in a stack on Si that is 12 Å wide, and a Si vacancy's by 0.18 eV (about 5%) in one of 11 Å. The search for forms had one round unless the method says two, and it can miss a lower one, above all in a glass. After one round, a harder search put some charge over 0.1 eV lower in r²SCAN in 18 of 70 random defects, by 0.55 eV on average (19% of those formation energies) and up to 1.3. After two, a third round did so in 8 of 50 others, by 0.47 eV on average (23% of those formation energies) and up to 1.0. A state with fewer than two unpaired electrons had our DFT code's light search for lower electronic states, and its standard one lowered none of 180 such states. In 139 defects, VASP's r²SCAN levels on the same structures differed by 0.02 eV on average (0.8% of the first layer's HSE06 gap).", "notes": ["In HSE06 these atoms have left their sites in the clean stack, by up to 2.9 Å: in charge +1, O106. The energies and levels of such a charge include that rearrangement.", "In charge 0 the atoms ended in different forms in HSE06 and r²SCAN, so part of their difference is one of structure.", "In HSE06's charge +1 the stack's own anions have bonded to each other (O106–O216), which takes two holes. A level that makes such a bond may be the stack's own, and the search reaches it beside only some defects.", "In HSE06's charge +1 the added atom has pushed one of the stack's own over 2 Å away. The place given is the added atom's, and the trap may lie several Å from it.", "A cell of twice the area moves HSE06's energy of charge 0 by +0.26 eV and −1 by +0.33 eV, so the values aren't converged to better than that.", "The defect may have further levels in its own layer's wider gap, since a charge whose orbital lies in the bands of amorphous In₃GaZn₂O₈ can't be kept on it here.", "In charge +1 it lies 0.3 Å into the amorphous In₃GaZn₂O₈ from interface 1, amorphous In₃GaZn₂O₈ under amorphous Al₂O₃.", "In HSE06 the valence band of amorphous Al₂O₃ reaches into the gap of amorphous In₃GaZn₂O₈, to 0.13 eV, so a level or a Fermi level under that lies in that band."], "conventions": "Edges, levels and orbitals count from each functional's own valence edge of amorphous In₃GaZn₂O₈, where that layer comes nearest to the defect. A formation energy has the Fermi level there, and exchanges atoms with Cl₂ molecules. Atoms keep their numbers in the clean stack. The near atoms' places count from the defect's centre, with z across the layers. Each is at its periodic image nearest that, so a bond may cross the cell's edge. An IAO charge is an atom's charge in our DFT code's intrinsic atomic orbitals. A distortion includes any shift of whole layers against each other, which so small a cell can exaggerate.", "band_edges_eV": {"HSE06": {"amorphous In₃GaZn₂O₈": {"valence": 0.0, "conduction": 2.26}, "amorphous Al₂O₃": {"valence": 0.13, "conduction": 5.57}}, "HISS": {"amorphous In₃GaZn₂O₈": {"valence": 0.0, "conduction": 3.19}, "amorphous Al₂O₃": {"valence": 0.04, "conduction": 6.55}}, "TASK": {"amorphous In₃GaZn₂O₈": {"valence": 0.0, "conduction": 2.07}, "amorphous Al₂O₃": {"valence": 0.02, "conduction": 6.13}}, "r²SCAN": {"amorphous In₃GaZn₂O₈": {"valence": 0.0, "conduction": 1.18}, "amorphous Al₂O₃": {"valence": 0.12, "conduction": 4.49}}}, "lowest held charges as the Fermi level rises through the gap of amorphous In₃GaZn₂O₈": {"HSE06": ["+1", "−1"], "HISS": ["+1", "−1"], "TASK": ["+1", "−1"], "r²SCAN": ["+1", "−1"]}, "charge_transition_levels": [{"charges": "+1/0", "eV": {"HSE06": 1.84, "HISS": 2.43, "TASK": 0.63, "r²SCAN": 1.34}, "against amorphous In₃GaZn₂O₈": {"in the gap": ["HSE06", "HISS", "TASK"], "over the conduction edge": ["r²SCAN"]}, "in_HSE06": {"both_charges_can_be_the_lowest": false, "mass_weighted_distortion_angstrom_root_u": 26.2, "note": "The two charges differ in their bonds, so the distortion and any relaxation energy include that rebonding, which may have a barrier.", "from the edges of amorphous In₃GaZn₂O₈, eV": {"over_valence": 1.84, "under_conduction": 0.42}, "from the edges of amorphous Al₂O₃, eV": {"over_valence": 1.71, "under_conduction": 3.73}, "eV in a cell of twice the area": 2.14}}, {"charges": "+1/−1", "eV": {"HSE06": 1.36, "HISS": 1.85, "TASK": 0.24, "r²SCAN": 0.41}, "against amorphous In₃GaZn₂O₈": {"in the gap": ["HSE06", "HISS", "TASK", "r²SCAN"]}, "in_HSE06": {"both_charges_can_be_the_lowest": true, "mass_weighted_distortion_angstrom_root_u": 26.6, "note": "The two charges differ in their bonds, so the distortion and any relaxation energy include that rebonding, which may have a barrier.", "from the edges of amorphous In₃GaZn₂O₈, eV": {"over_valence": 1.36, "under_conduction": 0.9}, "from the edges of amorphous Al₂O₃, eV": {"over_valence": 1.23, "under_conduction": 4.21}, "eV in a cell of twice the area": 1.54}}, {"charges": "0/−1", "eV": {"HSE06": 0.88, "HISS": 1.28, "TASK": -0.15, "r²SCAN": -0.53}, "against amorphous In₃GaZn₂O₈": {"in the gap": ["HSE06", "HISS"], "under the valence edge": ["TASK", "r²SCAN"]}, "in_HSE06": {"both_charges_can_be_the_lowest": false, "mass_weighted_distortion_angstrom_root_u": 3.9, "note": "The two charges differ in their bonds, so the distortion and any relaxation energy include that rebonding, which may have a barrier.", "from the edges of amorphous In₃GaZn₂O₈, eV": {"over_valence": 0.88, "under_conduction": 1.39}, "from the edges of amorphous Al₂O₃, eV": {"over_valence": 0.74, "under_conduction": 4.69}, "at the fixed atoms of charge 0": {"vertical_level_eV": 2.6, "relaxation_energy_eV": 1.72}, "eV in a cell of twice the area": 0.94}}], "U = E(q+1) + E(q−1) − 2E(q), in eV, by q": {"0": {"HSE06": -0.96, "HISS": -1.14, "TASK": -0.77, "r²SCAN": -1.86}}, "charge_states": [{"charge": "+1", "formation_energy_eV": {"HSE06": 1.29, "HISS": 0.8, "r²SCAN": 1.97}, "in_HSE06": {"net_spin_moment_mu_B": 0, "atoms": [{"atom": "Cl271", "bonds_angstrom": {"Ga11": 2.275, "Al179": 2.313, "In25": 2.579}, "bond_angles_degrees": [104.8, 122.6, 127.9], "iao_charge": -0.08}, {"atom": "Ga11", "bonds_angstrom": {"O193": 1.78, "O101": 1.835, "O216": 1.871, "Cl271": 2.275}, "bond_angles_degrees": [93.0, 96.7, 103.4, 109.2, 113.6, 131.1], "iao_charge": 1.06, "iao_charge_in_the_clean_stack": 1.11}, {"atom": "O106", "bonds_angstrom": {"O216": 1.422, "Al179": 1.883, "Al192": 1.99}, "bond_angles_degrees": [104.3, 121.1, 128.9], "iao_charge": -0.46, "iao_charge_in_the_clean_stack": -0.85}, {"atom": "In25", "bonds_angstrom": {"O229": 2.08, "O225": 2.102, "O117": 2.14, "O122": 2.164, "Cl271": 2.579}, "iao_charge": 1.25, "iao_charge_in_the_clean_stack": 1.31}, {"atom": "In40", "bonds_angstrom": {"O78": 2.086, "O90": 2.095, "O130": 2.098, "O246": 2.098, "O103": 2.18}, "iao_charge": 1.24, "iao_charge_in_the_clean_stack": 1.28}, {"atom": "O105", "bonds_angstrom": {"Al149": 1.748, "Al169": 1.752, "Al153": 2.115, "Zn47": 2.183}, "bond_angles_degrees": [78.4, 92.0, 113.8, 115.7, 119.5, 125.2], "iao_charge": -0.95, "iao_charge_in_the_clean_stack": -0.91}, {"atom": "Zn47", "bonds_angstrom": {"O246": 1.866, "O226": 2.006, "O216": 2.118, "O268": 2.129, "O105": 2.183}, "iao_charge": 1.55, "iao_charge_in_the_clean_stack": 1.53}, {"atom": "O240", "bonds_angstrom": {"Al164": 1.76, "Al153": 1.83, "Al172": 1.878}, "bond_angles_degrees": [96.8, 125.0, 127.5], "iao_charge": -0.91, "iao_charge_in_the_clean_stack": -0.94}], "new_bonds_angstrom": {"Ga11–Cl271": 2.28, "In25–Cl271": 2.58, "In31–O218": 2.48, "Zn47–O105": 2.18, "Zn47–O268": 2.13, "O105–Al153": 2.12, "O106–Al192": 1.99, "O106–O216": 1.42, "Al179–Cl271": 2.31}, "broken_bonds_angstrom": {"Ga11–O106": 2.8, "In25–O106": 5.25, "In40–O105": 3.32, "Zn47–O240": 2.87, "O97–Al187": 2.39, "Al165–O222": 2.65, "Al179–O216": 2.99}, "largest_move_of_a_host_atom_angstrom": {"within 5 Å": 2.93, "beyond": 0.94}, "included_correction_for_periodic_images_eV": 0.06, "near_atoms_angstrom": {"O134": [0.34, 1.54, -0.46], "Cl271": [-1.57, -0.66, -1.14], "O229": [1.21, -1.08, 1.39], "In25": [0.22, -2.17, -0.08], "Al171": [0.59, 0.42, 2.14], "Al179": [-1.35, 1.64, -1.26], "Al149": [1.95, 1.13, -1.15], "O117": [0.89, -1.61, -2.04], "O205": [-1.16, -0.22, 2.48], "O204": [2.74, -0.3, -0.57], "Al182": [-0.05, 2.88, 0.7], "O210": [-0.28, 2.0, 2.18], "O82": [2.33, 1.19, 1.74], "O122": [-1.36, -2.63, 1.32], "Al172": [3.07, -0.46, 1.23], "O62": [-1.65, 2.94, -0.03], "O130": [1.68, 1.23, -2.87], "O112": [-1.13, 1.65, -2.97], "O106": [-3.21, 1.69, -0.98], "O105": [3.07, 2.36, -0.62], "Ga11": [-3.81, -1.03, -1.27], "O225": [0.35, -4.22, -0.55], "O101": [-4.05, -1.55, 0.47], "Al192": [-3.42, 2.65, 0.75], "O216": [-4.21, 0.79, -1.44], "Al153": [4.07, 2.13, 1.23], "Al169": [2.65, 4.02, -0.25], "O240": [4.71, 0.43, 1.03], "Al164": [-4.73, -0.2, 1.55], "O193": [-3.99, -1.94, -2.8], "O246": [4.44, 1.15, -2.71], "In40": [3.16, 2.28, -3.93], "Zn47": [5.14, 2.1, -1.27], "O226": [-5.23, 2.68, 0.55], "O78": [3.57, 0.66, -5.19], "O90": [2.34, 3.93, -4.92], "O268": [5.23, 4.22, -1.44], "O103": [5.02, 3.27, -4.48]}}, "change of HSE06's formation energy in a cell of twice the area, eV": -0.03, "higher_forms_without_the_electronic_search": {"r²SCAN": [{"eV_higher": 0.41, "net_spin_moment_mu_B": 0, "new_bonds_angstrom": {"In25–Cl271": 2.61, "O106–Cl271": 1.92, "O134–Al171": 1.99, "O205–Cl271": 1.96}, "broken_bonds_angstrom": {"In25–O106": 2.88, "O134–Al179": 3.03, "Al171–O205": 2.65}}, {"eV_higher": 0.47, "net_spin_moment_mu_B": 0, "new_bonds_angstrom": {"In25–O264": 2.21, "In25–Cl271": 2.64, "Zn44–O104": 2.2, "O115–Al182": 2.14, "O134–Al171": 1.93, "Al171–Cl271": 2.31, "Al188–O229": 2.09, "O229–Cl271": 1.64}, "broken_bonds_angstrom": {"In25–O229": 3.68, "Zn44–O264": 2.42, "O134–Al179": 2.89, "Al171–O205": 3.3, "Al171–O229": 2.81}}, {"eV_higher": 0.53, "net_spin_moment_mu_B": 0, "new_bonds_angstrom": {"In25–Cl271": 2.59, "O106–Cl271": 1.82, "O205–Cl271": 2.07}, "broken_bonds_angstrom": {"In25–O106": 2.84}}, {"eV_higher": 0.65, "net_spin_moment_mu_B": 0, "new_bonds_angstrom": {"In25–Cl271": 2.59, "O106–Cl271": 1.72, "O115–Al182": 2.26, "O134–Al171": 2.13, "Al179–Cl271": 2.23}, "broken_bonds_angstrom": {"O106–Al179": 3.03, "O134–Al179": 3.05}}]}}, {"charge": "0", "formation_energy_eV": {"HSE06": 3.13, "HISS": 3.23, "r²SCAN": 3.3}, "in_HSE06": {"net_spin_moment_mu_B": 1, "atoms": [{"atom": "Cl271", "bonds_angstrom": {"Al171": 2.307, "In25": 2.552, "Al179": 2.645}, "bond_angles_degrees": [88.6, 126.2, 127.6], "iao_charge": -0.1}, {"atom": "O229", "bonds_angstrom": {"Al171": 1.878, "Al172": 1.94, "Al188": 1.951}, "bond_angles_degrees": [93.0, 97.6, 119.4], "iao_charge": -0.59, "iao_charge_in_the_clean_stack": -0.86}, {"atom": "O221", "bonds_angstrom": {"Al184": 1.865, "Al176": 1.918, "Al188": 1.942, "Al172": 2.225}, "bond_angles_degrees": [89.2, 97.0, 98.7, 100.9, 107.2, 157.3], "iao_charge": -0.71, "iao_charge_in_the_clean_stack": -0.89}, {"atom": "In25", "bonds_angstrom": {"O106": 2.105, "O225": 2.118, "O117": 2.135, "O122": 2.23, "O264": 2.268, "Cl271": 2.552}, "iao_charge": 1.23, "iao_charge_in_the_clean_stack": 1.31}, {"atom": "Zn47", "bonds_angstrom": {"O246": 1.903, "O216": 2.045, "O105": 2.076, "O226": 2.09}, "bond_angles_degrees": [79.6, 86.6, 91.3, 100.8, 166.7, 168.6], "iao_charge": 1.55, "iao_charge_in_the_clean_stack": 1.53}, {"atom": "O240", "bonds_angstrom": {"Al164": 1.77, "Al153": 1.81, "Al172": 1.843}, "bond_angles_degrees": [97.7, 122.9, 124.7], "iao_charge": -0.92, "iao_charge_in_the_clean_stack": -0.94}, {"atom": "O97", "bonds_angstrom": {"Al165": 1.785, "Al170": 1.82, "In9": 2.184}, "bond_angles_degrees": [104.9, 114.5, 131.5], "iao_charge": -0.88, "iao_charge_in_the_clean_stack": -0.86}, {"atom": "Al187", "bonds_angstrom": {"O99": 1.757, "O92": 1.766, "O251": 1.813, "O249": 1.917}, "bond_angles_degrees": [89.1, 94.3, 105.7, 115.8, 117.0, 123.6], "iao_charge": 1.34, "iao_charge_in_the_clean_stack": 1.33}], "new_bonds_angstrom": {"Ga18–O129": 2.07, "In25–O264": 2.27, "In25–Cl271": 2.55, "Zn47–O105": 2.08, "O134–Al169": 1.85, "Al171–Cl271": 2.31, "Al179–Cl271": 2.65, "Al188–O229": 1.95}, "broken_bonds_angstrom": {"In25–O229": 3.97, "Zn47–O240": 2.65, "O97–Al187": 2.46, "O134–Al179": 3.4, "Al165–O222": 2.68}, "largest_move_of_a_host_atom_angstrom": {"within 5 Å": 1.27, "beyond": 0.6}, "hirshfeld_spins": {"O229": 0.57, "O221": 0.33}, "hyperfine_couplings_MHz": [{"atom": "O229", "isotope": "O-17", "isotropic": -36.6, "principal_values": [-237.4, 63.5, 64.1]}, {"atom": "O221", "isotope": "O-17", "isotropic": -51.5, "principal_values": [-173.2, 9.1, 9.7]}, {"atom": "Al188", "isotope": "Al-27", "isotropic": -29.9, "principal_values": [-31.5, -30.9, -27.3]}, {"atom": "Al171", "isotope": "Al-27", "isotropic": -16.0, "principal_values": [-17.1, -16.9, -14.1]}], "localised_orbitals": [{"eV": 1.94, "spin": "down", "filling": 0.0, "share_on_the_near_atoms": 0.6, "largest_shares": {"O229": 0.55, "O221": 0.32}}], "included_correction_for_periodic_images_eV": 0.0, "near_atoms_angstrom": {"Cl271": [0.0, 0.0, 0.0], "Al171": [0.69, 0.55, 2.13], "In25": [-0.77, -2.28, -0.84], "O106": [-1.99, -0.73, -1.58], "Al179": [-2.01, 1.1, -1.32], "O134": [1.05, 2.38, -0.61], "Al149": [2.09, 1.14, -1.27], "O204": [2.7, -0.38, -0.59], "O205": [-1.04, -0.16, 2.62], "O229": [1.64, -1.07, 2.07], "O210": [-0.25, 2.09, 2.03], "O117": [0.68, -1.78, -2.32], "Al182": [-0.15, 2.99, 0.49], "O62": [-1.83, 2.5, -0.13], "O122": [-1.48, -2.48, 1.26], "O82": [2.47, 1.24, 1.65], "O112": [-1.23, 1.5, -2.83], "Al172": [3.21, -0.42, 1.14], "O216": [-3.8, 1.0, -1.21], "O225": [0.21, -4.15, -0.73], "O105": [3.35, 2.4, -1.37], "O264": [-2.71, -3.47, -0.84], "Al188": [1.68, -1.24, 4.01], "O221": [3.34, -0.47, 3.36], "Al164": [-4.64, -0.16, 1.5], "Al153": [4.19, 2.15, 1.31], "Al176": [2.9, 1.37, 3.72], "O240": [4.81, 0.49, 0.94], "O246": [4.8, 0.77, -2.68], "Zn47": [5.36, 1.88, -1.24], "Al184": [4.41, -1.99, 3.24], "O226": [-5.14, 2.72, 0.61], "O251": [-1.06, -0.87, 7.26], "Al165": [-0.46, 0.87, 7.5], "O249": [-2.15, -3.06, 8.19], "Al187": [-0.82, -1.81, 8.79], "O97": [0.12, 0.43, 9.14], "O99": [0.61, -2.77, 9.13], "Al170": [1.83, 0.93, 9.49], "O92": [-1.75, -1.3, 10.2], "In9": [-0.88, 0.44, 11.08]}}, "change of HSE06's formation energy in a cell of twice the area, eV": 0.26, "higher_forms_without_the_electronic_search": {"HSE06": [{"eV_higher": 0.62, "net_spin_moment_mu_B": 1, "new_bonds_angstrom": {"In25–O264": 2.16, "In25–Cl271": 2.4, "Al171–Cl271": 2.26, "Al188–O229": 1.96}, "broken_bonds_angstrom": {"In25–O229": 4.07, "Zn44–O264": 2.4, "O97–Al187": 2.5, "Al165–O222": 2.73}}, {"eV_higher": 0.78, "net_spin_moment_mu_B": 1, "new_bonds_angstrom": {"In25–Cl271": 2.5, "In31–O106": 2.29, "Al179–Cl271": 2.35}, "broken_bonds_angstrom": {"In25–O106": 3.11}}], "r²SCAN": [{"eV_higher": 0.16, "net_spin_moment_mu_B": 1, "new_bonds_angstrom": {"In25–Cl271": 2.5, "In31–O106": 2.29, "Al170–O222": 2.28, "Al179–Cl271": 2.36}, "broken_bonds_angstrom": {"In25–O106": 3.12, "O97–Al187": 2.43, "Al165–O222": 2.71}}]}}, {"charge": "−1", "formation_energy_eV": {"HSE06": 4.01, "HISS": 4.51, "r²SCAN": 2.78}, "in_HSE06": {"net_spin_moment_mu_B": 0, "atoms": [{"atom": "Cl271", "bonds_angstrom": {"Al171": 2.373, "Al179": 2.428, "In25": 2.554}, "bond_angles_degrees": [92.2, 120.8, 130.2], "iao_charge": -0.08}, {"atom": "In25", "bonds_angstrom": {"O106": 2.114, "O225": 2.117, "O117": 2.139, "O122": 2.197, "O264": 2.309, "Cl271": 2.554}, "iao_charge": 1.23, "iao_charge_in_the_clean_stack": 1.31}, {"atom": "O229", "bonds_angstrom": {"Al171": 1.785, "Al172": 1.868, "Al188": 1.893}, "bond_angles_degrees": [92.6, 97.6, 106.2], "iao_charge": -0.93, "iao_charge_in_the_clean_stack": -0.86}, {"atom": "O97", "bonds_angstrom": {"Al165": 1.78, "Al170": 1.816, "In9": 2.164}, "bond_angles_degrees": [105.4, 115.0, 132.7], "iao_charge": -0.89, "iao_charge_in_the_clean_stack": -0.86}, {"atom": "Al187", "bonds_angstrom": {"O99": 1.75, "O92": 1.765, "O251": 1.812, "O249": 1.88}, "bond_angles_degrees": [90.8, 95.9, 106.9, 115.2, 115.9, 123.3], "iao_charge": 1.34, "iao_charge_in_the_clean_stack": 1.33}, {"atom": "O134", "bonds_angstrom": {"Al149": 1.742, "Al182": 1.747, "Al169": 1.846}, "bond_angles_degrees": [97.6, 100.9, 151.2], "iao_charge": -0.93, "iao_charge_in_the_clean_stack": -0.89}, {"atom": "Al179", "bonds_angstrom": {"O112": 1.751, "O216": 1.792, "O62": 1.876, "O106": 1.895, "Cl271": 2.428}, "iao_charge": 1.21, "iao_charge_in_the_clean_stack": 1.27}, {"atom": "Al165", "bonds_angstrom": {"O212": 1.759, "O97": 1.78, "O244": 1.809, "O251": 1.847}, "bond_angles_degrees": [91.2, 99.9, 103.8, 116.2, 120.9, 123.7], "iao_charge": 1.38, "iao_charge_in_the_clean_stack": 1.35}], "new_bonds_angstrom": {"Ga18–O129": 2.06, "In25–O264": 2.31, "In25–Cl271": 2.55, "Zn47–O105": 2.11, "O134–Al169": 1.85, "Al171–Cl271": 2.37, "Al179–Cl271": 2.43, "Al188–O229": 1.89}, "broken_bonds_angstrom": {"In25–O229": 3.76, "O97–Al187": 2.56, "O134–Al179": 3.39, "Al165–O222": 2.76}, "largest_move_of_a_host_atom_angstrom": {"within 5 Å": 1.28, "beyond": 0.54}, "included_correction_for_periodic_images_eV": 0.05, "near_atoms_angstrom": {"Cl271": [-0.14, 0.09, -0.09], "Al171": [0.63, 0.5, 2.12], "In25": [-0.77, -2.27, -0.83], "Al179": [-2.0, 1.07, -1.3], "O229": [1.46, -1.08, 1.96], "Al149": [2.06, 1.14, -1.25], "O134": [1.04, 2.41, -0.63], "O204": [2.64, -0.37, -0.56], "O106": [-2.0, -0.78, -1.7], "O205": [-1.11, -0.15, 2.62], "O210": [-0.27, 2.08, 2.01], "O117": [0.68, -1.79, -2.33], "Al182": [-0.17, 2.99, 0.49], "O122": [-1.5, -2.47, 1.23], "O62": [-1.86, 2.54, -0.15], "O82": [2.45, 1.27, 1.65], "Al172": [3.07, -0.45, 1.25], "O112": [-1.26, 1.5, -2.83], "O216": [-3.78, 0.95, -1.18], "O225": [0.2, -4.15, -0.72], "Al188": [1.72, -1.23, 3.83], "Al169": [2.34, 3.7, -0.45], "O264": [-2.74, -3.48, -0.85], "O212": [0.58, 1.68, 6.33], "O251": [-1.05, -0.88, 7.27], "Al165": [-0.45, 0.85, 7.49], "O244": [-2.03, 1.74, 7.37], "Al187": [-0.84, -1.85, 8.79], "O249": [-2.14, -3.09, 8.21], "O97": [0.12, 0.49, 9.13], "O99": [0.61, -2.77, 9.15], "Al170": [1.83, 0.99, 9.47], "O92": [-1.74, -1.29, 10.2], "In9": [-0.86, 0.45, 11.06]}}, "change of HSE06's formation energy in a cell of twice the area, eV": 0.33, "higher_forms_without_the_electronic_search": {"r²SCAN": [{"eV_higher": 0.79, "net_spin_moment_mu_B": 0, "new_bonds_angstrom": {"Ga18–O193": 1.97, "In25–O264": 2.2, "In25–Cl271": 2.44, "Zn43–O106": 2.07, "Zn44–O106": 2.18, "Al170–O222": 2.19, "Al179–Cl271": 2.24, "Al188–O229": 1.94}, "broken_bonds_angstrom": {"In25–O122": 2.67, "In25–O229": 4.17, "Zn43–O193": 2.79, "O97–Al187": 2.58, "O106–Al179": 3.53, "Al165–O222": 2.82}}, {"eV_higher": 1.22, "net_spin_moment_mu_B": 0, "new_bonds_angstrom": {"In25–Cl271": 2.47, "In31–O106": 2.21, "Zn43–O106": 2.18, "O134–Al171": 1.95, "Al179–Cl271": 2.29}, "broken_bonds_angstrom": {"In25–O106": 3.72, "O134–Al179": 3.2, "Al171–O205": 3.07}}, {"eV_higher": 1.28, "net_spin_moment_mu_B": 0, "new_bonds_angstrom": {"Ga11–Cl271": 2.62, "In25–Cl271": 2.47, "In31–O106": 2.19, "Zn43–O106": 2.09, "O134–Al171": 2.03, "Al179–Cl271": 2.28}, "broken_bonds_angstrom": {"In25–O106": 4.01, "O134–Al179": 3.18}}]}}], "charges_tried_and_not_held": {"r²SCAN": {"−3": "an electron lay in the stack's own empty states, wholly or in part"}}, "agreement_of_the_functionals": {"formation_energies_of_one_sign": "3 of 3"}, "run_times": ["r²SCAN relaxation in our DFT code (270 atoms): 64 s on 16 vCPUs (AMD EPYC).", "search of the defect's forms with the learned potential PET-MAD, 2 runs (271 atoms): 488 to 736 s each on 16 vCPUs (AMD EPYC).", "r²SCAN single point with a search for lower states in our DFT code (270 atoms): 129 s on 16 vCPUs (AMD EPYC).", "r²SCAN rough single points on the proposed forms in our DFT code, 7 runs (271 atoms): 154 to 287 s each on 16 vCPUs (AMD EPYC 9755, Intel Xeon 6975P-C, Intel Xeon Platinum 8488C).", "r²SCAN relaxation in our DFT code, 26 runs (270 to 271 atoms): 13 to 49 s each on one H100.", "relaxations with a learned potential, and not DFT, 6 runs (271 atoms): 12 to 23 s each on one shared H100.", "r²SCAN single point with a search for lower states in our DFT code, 5 runs (271 atoms): 13 to 18 s each on one H100.", "HSE06 relaxation in our DFT code, 2 runs (270 to 540 atoms): 25 to 32 s each on one H200.", "HSE06 single point with a search for lower states in our DFT code (270 atoms): 598 s on 32 vCPUs (AMD EPYC).", "HSE06 relaxation in our DFT code, 8 runs (271 to 541 atoms): 18 to 112 s each on one H100.", "HSE06 single point with a search for lower states in our DFT code, 4 runs (271 atoms): 38 to 82 s each on one H100.", "HISS single point with a search for lower states in our DFT code, 3 runs (271 atoms): 55 to 62 s each on one H100.", "HISS single point with a search for lower states in our DFT code (270 atoms): 909 s on 32 vCPUs (Intel Xeon).", "TASK single point with a search for lower states in our DFT code, 3 runs (271 atoms): 13 to 17 s each on one H100.", "TASK single point with a search for lower states in our DFT code (270 atoms): 136 s on 16 vCPUs (AMD EPYC)."]}